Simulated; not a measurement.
{"formula": "NbVCrMn", "space_group": "F-43m", "property": "magnetic ground state among collinear orders", "method": {"name": "r²SCAN", "program": "dft", "known_error": "On metals of V to Ni other than oxides and halides in our tests, it told rightly whether a magnet has a net moment or is an antiferromagnet in 82 of 96, made strong magnets' net moments 14% too large on average, and gave moments to 13 of 22 that have no magnetic order. Its competing phases and elements may have used any of our builds. Put on one zero, their energies agreed within 0.13 meV per atom in nine of ten, but about one magnetic run in fifty ended in another state."}, "notes": ["The moments are spins alone, and a site's is that within a sphere whose radius is about 0.4 of its atom's shortest bond.", "Moments that are too large can reverse the polarisation's sign, as they do in iron.", "r²SCAN puts the magnetic metals Cr, Fe and Co too low in energy beside many of their compounds, so one that has been made can seem unstable, most of all where that element is among its competing phases.", "In our tests r²SCAN made most magnetic metals' net moments too large, a few by over half. A weak moment can be several times too large, and even a large one may not be real."], "caution": "Some of these results are doubtful; see the notes after them.", "structure": {"cell": {"a": 6.03}, "sites": [["Nb", "4a", 0, 0, 0], ["V", "4b", 0.5, 0.5, 0.5], ["Cr", "4c", 0.25, 0.25, 0.25], ["Mn", "4d", 0.75, 0.75, 0.75]], "relaxed_in": "r²SCAN", "starting_structure": "a calculated one from the Alexandria database"}, "values": {"magnetic_order": "ferrimagnetic", "kind_of_order_is_decided_in_this_method": true, "net_moment_μB_per_formula_unit": 0.71, "magnetisation_T": 0.15, "site_moments_μB": {"Nb": -0.49, "V": -1.53, "Cr": 1.46, "Mn": 1.7}, "spin_polarisation_at_fermi_level_percent": -59, "list_of_orders": [{"order": "the ground state's order (spins opposed in all of the Cr–V pairs at 2.61 Å and none of the Cr–Mn pairs at 3.02 Å)", "energy_meV_per_magnetic_atom": 0}, {"order": "spins opposed in 2/3 of the Cr–Mn pairs at 3.02 Å (no moment on V, 0.2 μB on Cr and 0.1 μB on Mn)", "energy_meV_per_magnetic_atom": 92}, {"order": "no moments", "energy_meV_per_magnetic_atom": 92}]}, "ground_state": {"method": "r²SCAN", "program": "dft", "energy_above_hull_meV_per_atom": 127}, "notes_on_the_results": {"notes": ["By their coarse meshes of k-points, the list's energies can be several meV off.", "The polarisation is averaged over about 0.1 eV, and is negative since it favours the minority spin.", "Spins are opposed in all of the Cr–V pairs at 2.61 Å and in all of the Mn–V pairs at 2.61 Å.", "This is the lowest state found from 17 collinear starts. The list's distances and energies, per V or Cr or Mn atom, are from rougher runs with fewer k-points, on the structure relaxed from parallel spins. Some spins of a parallel start turned over by themselves, so there is no relaxed parallel state to compare with."]}}